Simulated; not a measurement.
{"formula": "Ba7Au2N2", "space_group": "C2/m", "property": "magnetic ground state among collinear orders", "method": {"name": "r²SCAN", "program": "dft", "known_error": "On metals with no moment on V to Ni or in an f shell in our tests, it told rightly whether a magnet has a net moment or is an antiferromagnet in 4 of 7, gave moments to 7 of 18 that have no magnetic order, and made weak magnets' moments several times too large. Its competing phases and elements may have used any of our builds. Put on one zero, their energies agreed within 0.13 meV per atom in nine of ten, but about one magnetic run in fifty ended in another state."}, "notes": ["The values with spin–orbit coupling rest on a further run, with no atom moved and the spins started along c. All the others leave it out.", "The polarisation is averaged over about 0.1 eV."], "caution": "Some of these results are doubtful; see the notes after them.", "values": {"magnetic_order": "ferromagnetic", "kind_of_order_is_decided_in_this_method": false, "net_moment_μB_per_formula_unit": 0.4, "magnetisation_T": 0.01, "spin_polarisation_at_fermi_level_percent": 14, "with_spin_orbit": {"net_spin_moment_μB_per_formula_unit": 0.87}, "without_it_on_the_same_k_points": {"net_spin_moment_μB_per_formula_unit": 0.49}, "list_of_orders": [{"order": "parallel spins", "energy_meV_per_magnetic_atom": 0}, {"order": "no moments", "energy_meV_per_magnetic_atom": 9.1}]}, "structure": {"cell": {"a": 9.313, "b": 13.637, "c": 7.719, "beta": 99.95}, "sites": [["Ba", "2a", 0, 0, 0], ["Ba", "4i", 0.4142, 0, 0.2012], ["Ba", "8j", 0.2257, 0.1571, 0.7206], ["Au", "4h", 0, 0.3234, 0.5], ["N", "4i", 0.265, 0, 0.8938]], "relaxed_in": "r²SCAN", "starting_structure": "a calculated one from the Alexandria database"}, "ground_state": {"method": "r²SCAN", "program": "dft", "energy_above_hull_meV_per_atom": 95}, "notes_on_the_results": {"notes": ["By their coarse meshes of k-points, the list's energies can be several meV off.", "The magnetic order is undecided, since no order with opposed spins was tried. The values are for parallel spins. The moment lies between the atoms. DFT often gives a metal weak moments that the real one lacks, so this one's may not be real.", "This is the lowest state found from two collinear starts. The list's distances and energies, per Au, are from rougher runs with fewer k-points, on the structure relaxed from parallel spins. With the two compared states relaxed and with the full k-points, the best other state lies 7.1 meV per Au higher. Most of the moment lies outside the spheres of the atoms that count as magnetic, so these energies aren't couplings between those atoms' spins."]}}